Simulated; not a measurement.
{"title": "The residual resistivity of Al2Y (C15) with Y on sites of Al, 5.9 for each 100 of all its sites, which is 9% of its Al sites", "composition, at.%": {"Y": 39.2, "Al": 60.8}, "the perfect crystal": "Al2Y (C15), Fd-3m (227)", "series": ["The residual resistivity of Al2Y (C15) with Y on sites of Al", "The residual resistivity of Al2Y (C15) with defects, about 6 for each 100 of all the crystal's sites", "The residual resistivity of aluminides with the other element on sites of Al, about 6 for each 100 of all the crystal's sites"], "method": "The Kubo–Greenwood formula, summed by our own script on the levels and velocities of plane-wave PAW DFT in VASP 6.6.1, in r²SCAN, PBEsol and LDA, all on structures that PBEsol relaxed at 400 eV on 2×2×2 k-points. Each method has one self-consistent run on each cell, on 8 other inequivalent k-points, at 400 eV, with a Gaussian smearing of 0.1 eV and the PBE PAW datasets Al and Y_sv. The runs have no spin, and no moments were tried. A periodic cell conducts perfectly by itself, so each one's conductivity, as a mean over directions, was summed with an added scattering rate η of 0.1 to 0.5 eV (a Lorentzian's half width), and fitted to 1/(ρ + aη) + cη. The result is the cells' mean ρ, and the extrapolation is our own. The atoms are at rest, so it leaves out phonons, as well as grain boundaries, surfaces, spin–orbit coupling and localisation beyond the cell.", "structures found by": "Three supercells of different shapes each had 68 Y and 136 Al sites. In each, 12 random Al atoms were replaced by Y. Each cell was shaken and relaxed on the learned potential PET-MAD, and PBEsol then relaxed its atoms and its cell. The disorder is frozen in, and wasn't annealed. We didn't calculate whether the crystal would hold so much, or would hold it in this form, so a real film may instead have other defects, clusters or a second phase.", "our tests": "We compared about 680 of our results with about 3 defects for each 100 sites, in PBEsol, with the dilute limit by another method and program, which they needn't match exactly. In hosts with ample carriers, about 530 defects with no spin gave a median of 0.99 times that limit, with four fifths between 0.78 and 1.22 times, and all between 0.3 and 2.5. Another 70 weak scatterers, whose limit is under 5 µΩ·cm, gave 0.8 to 2.3 times, and 34 that were run with spin 0.2 to 1.9. In semimetals and other hosts with few carriers, 46 gave 0.1 to 3.3 times. That leaves out the cases that we call unresolved and ten whose guests lay in another place, and no larger amount was compared. The functionals share these errors, so their spread is no bound on them.", "lab check": "This method narrowly passed its lab check on crystals. r²SCAN (or PBEsol, for three with moments) was off by a factor of 1.32 on average, where our limit for passing is 1.35, against the measured residual resistivities of 21 crystals with 2 to 26% of vacancies or solutes. It gave 0.6 to 1.3 times the measured value, but 3.5 times for one nitride whose perfect crystal is unstable. It put in the right order all ten pairs that differ only in amount, and whose measured values differ by over 20%. None had interstitials or exchanged atoms, and none was of NiAl, TiN, Ru, Mo, Rh or Ir.", "results": {"r²SCAN": {"the residual resistivity, in µΩ·cm": 161, "the same from each cell alone, µΩ·cm": [158, 159, 167], "the same from η of 0.2 to 0.6 eV, µΩ·cm": 164, "the same for the perfect crystal, which should give zero, µΩ·cm": 9.0, "states at the Fermi level, per eV and atom": 0.53, "the perfect crystal's states there": 0.59}, "PBEsol": {"the residual resistivity, in µΩ·cm": 159, "the same from each cell alone, µΩ·cm": [156, 156, 165], "the same from η of 0.2 to 0.6 eV, µΩ·cm": 162, "the same for the perfect crystal, which should give zero, µΩ·cm": 10.8, "states at the Fermi level, per eV and atom": 0.6, "the perfect crystal's states there": 0.71}, "LDA": {"the residual resistivity, in µΩ·cm": 159, "the same from each cell alone, µΩ·cm": [156, 156, 166], "the same from η of 0.2 to 0.6 eV, µΩ·cm": 162, "the same for the perfect crystal, which should give zero, µΩ·cm": 11.0, "states at the Fermi level, per eV and atom": 0.61, "the perfect crystal's states there": 0.73}}, "the methods' range, as % of their mean": 1, "the resistivity over the number of defects for each 100 of all the sites, µΩ·cm": {"r²SCAN": 27, "PBEsol": 27, "LDA": 27}, "each element's rough share of the states at the Fermi level within the atoms' spheres, in r²SCAN, %": {"Y": 89, "Al": 11}, "the relaxed cells, in PBEsol": {"density, g/cm³": 4.07, "the perfect crystal's density, g/cm³": 3.98, "swelling over the perfect crystal with as many sites, % by volume (unsure by 0.5 points or more)": 5.3, "the largest principal strain of any cell against the perfect crystal, at equal volumes, % (unsure by up to 2 points)": 0.3, "rms move of the atoms from their sites, Å": 0.11, "shortest and typical distance from an atom of the first element to the nearest of the second, Å": {"Y–Y": [2.81, 3.33], "Y–Al": [2.84, 3.2], "Al–Al": [2.59, 2.72]}}, "the first cell": {"vectors, Å": [[3.959, -11.945, 7.946], [-11.925, -7.977, -3.969], [7.923, -7.943, -15.865]], "atoms, Å": [["Al", 2.99, -10.95, -12.9], ["Al", 2.95, -12.94, -10.9], ["Al", 4.95, -12.92, -12.87], ["Al", 4.94, -10.98, -10.88], ["Al", -5.02, -15.06, -16.85], ["Al", 6.91, -9.02, -10.87], ["Al", -3.1, -17.02, -16.82], ["Al", -3.1, -15.06, -14.81], ["Al", 2.93, -14.9, -8.93], ["Al", 2.93, -16.86, -6.98], ["Al", 4.92, -16.86, -8.93], ["Al", 4.9, -14.86, -6.98], ["Al", 6.91, -10.95, -8.91], ["Al", 6.89, -12.88, -6.96], ["Al", -3.06, -20.89, -12.88], ["Al", -3.03, -18.9, -10.9], ["Al", -1.08, -14.99, -12.79], ["Al", -1.04, -16.91, -10.88], ["Al", 0.89, -16.94, -12.78], ["Al", 0.95, -14.92, -10.86], ["Al", 2.89, -18.89, -5.05], ["Al", -1.04, -9.04, -10.92], ["Al", 0.97, -9.02, -12.97], ["Al", 6.86, -14.8, -5.0], ["Al", 6.9, -16.77, -2.81], ["Al", -3.0, -22.8, -6.88], ["Al", -1.05, -18.88, -8.92], ["Al", -0.99, -20.85, -6.94], ["Al", 0.93, -20.81, -8.92], ["Al", 0.96, -18.87, -6.95], ["Al", -1.0, -11.0, -8.92], ["Al", -0.99, -12.94, -6.97], ["Al", 0.97, -12.94, -8.93], ["Al", 1.0, -10.97, -6.95], ["Al", 3.02, -7.0, -8.86], ["Al", 2.99, -8.99, -6.93], ["Al", 4.96, -9.0, -8.89], ["Al", 4.97, -6.99, -6.94], ["Al", -0.99, -22.88, -4.92], ["Al", -4.96, -12.97, -10.9], ["Al", -3.07, -12.98, -12.8], ["Al", -2.98, -10.96, -10.88], ["Al", -0.97, -14.91, -5.02], ["Al", -0.9, -16.88, -3.03], ["Al", 0.99, -16.86, -5.02], ["Al", 0.99, -14.91, -3.02], ["Al", 2.96, -10.95, -4.99], ["Al", 2.95, -12.9, -3.03], ["Al", 4.94, -12.9, -4.99], ["Al", 4.95, -10.92, -3.02], ["Al", -4.98, -14.93, -8.93], ["Al", -5.01, -16.89, -7.0], ["Al", -3.01, -16.91, -8.93], ["Al", -2.98, -14.92, -6.98], ["Al", 2.91, -14.94, -1.09], ["Al", 2.9, -17.08, 0.95], ["Al", 4.94, -16.9, -0.97], ["Al", -5.03, -18.88, -5.06], ["Al", -5.07, -20.88, -3.17], ["Al", -2.98, -20.91, -5.05], ["Al", -0.97, -7.07, -4.97], ["Al", -0.96, -9.0, -2.98], ["Al", 1.01, -9.0, -4.98], ["Al", 1.01, -7.05, -2.96], ["Al", 3.01, -5.06, -2.9], ["Al", -6.93, -13.0, -8.91], ["Al", -6.89, -11.01, -6.86], ["Al", -0.89, -18.96, -0.94], ["Al", -4.91, -9.05, -6.92], ["Al", -2.95, -9.05, -8.89], ["Al", -2.93, -7.06, -6.97], ["Al", -0.94, -10.94, -1.06], ["Al", -0.93, -12.83, 0.98], ["Al", 1.0, -12.89, -1.06], ["Al", 0.96, -10.88, 0.94], ["Al", 2.98, -6.98, -1.0], ["Al", 2.94, -8.93, 0.97], ["Al", -7.01, -16.9, -5.04], ["Al", -7.04, -14.92, -3.04], ["Al", -4.93, -11.01, -4.98], ["Al", -4.97, -12.92, -3.07], ["Al", -2.95, -12.94, -5.01], ["Al", -2.91, -10.99, -3.02], ["Al", -0.81, -14.67, 3.04], ["Al", -2.9, -5.06, -5.03], ["Al", 1.01, -14.93, 4.98], ["Al", 2.92, -10.83, 2.92], ["Al", 5.1, -12.54, 2.82], ["Al", -6.94, -18.81, 1.07], ["Al", -5.08, -16.97, 1.12], ["Al", -2.76, -16.95, -0.91], ["Al", -4.69, -6.88, -0.98], ["Al", -2.87, -9.01, -1.03], ["Al", -2.9, -6.96, 1.04], ["Al", -0.97, -3.03, -0.9], ["Al", -1.0, -5.01, 1.02], ["Al", 1.0, -5.05, -0.92], ["Al", 0.98, -3.06, 1.06], ["Al", -5.05, -18.92, 3.06], ["Al", -9.02, -9.1, -2.91], ["Al", -6.92, -9.06, -4.91], ["Al", 2.88, -18.9, -12.77], ["Al", 2.9, -20.82, -10.85], ["Al", -3.0, -12.81, 3.09], ["Al", 4.92, -18.86, -10.86], ["Al", 6.93, -14.9, -12.84], ["Al", 6.9, -16.87, -10.89], ["Al", 0.95, -8.9, 2.96], ["Al", 8.87, -14.9, -10.88], ["Al", -9.03, -11.06, -0.95], ["Al", -1.09, -20.91, -14.84], ["Al", -7.08, -12.96, -1.0], ["Al", 0.83, -18.98, -14.8], ["Al", 6.89, -18.88, -8.93], ["Al", 6.92, -20.92, -6.99], ["Al", 8.93, -20.86, -8.91], ["Al", 8.89, -18.97, -6.98], ["Al", -1.08, -22.85, -12.88], ["Al", -1.05, -24.87, -10.95], ["Al", -7.06, -16.9, 3.05], ["Al", 0.88, -22.79, -10.89], ["Al", 2.88, -22.74, -8.9], ["Al", 1.0, -12.67, -16.85], ["Al", 1.0, -10.87, -14.86], ["Y", 1.95, -13.92, -13.81], ["Y", -0.21, -16.1, -15.77], ["Y", 5.93, -9.99, -13.87], ["Y", 3.98, -11.91, -15.81], ["Y", 1.94, -17.87, -9.88], ["Y", -0.1, -19.9, -11.83], ["Y", 5.91, -13.91, -9.92], ["Y", 3.95, -15.87, -11.84], ["Y", -2.08, -17.97, -13.83], ["Y", 7.89, -11.96, -11.87], ["Y", 1.89, -21.85, -5.94], ["Y", -0.08, -23.81, -7.93], ["Y", 4.96, -18.92, -3.02], ["Y", 5.86, -17.91, -6.09], ["Y", 3.92, -19.85, -7.93], ["Y", 8.85, -16.92, -4.92], ["Y", -2.03, -21.81, -9.92], ["Y", 7.85, -15.84, -7.97], ["Y", -2.01, -13.93, -9.92], ["Y", -4.04, -15.98, -11.85], ["Y", 2.01, -10.02, -9.88], ["Y", 0.02, -11.9, -11.85], ["Y", -5.94, -14.0, -13.83], ["Y", 4.0, -8.09, -11.91], ["Y", -1.95, -17.86, -6.03], ["Y", -4.0, -19.86, -7.95], ["Y", 1.97, -13.91, -5.98], ["Y", -0.03, -15.9, -7.95], ["Y", 5.94, -9.95, -5.94], ["Y", 3.94, -11.94, -7.93], ["Y", 1.91, -17.94, -2.02], ["Y", 0.05, -19.93, -3.98], ["Y", 4.79, -14.88, 1.12], ["Y", 5.87, -13.9, -2.04], ["Y", 3.91, -15.86, -4.04], ["Y", -2.98, -18.91, -2.97], ["Y", -1.95, -9.99, -5.96], ["Y", -3.96, -11.98, -7.93], ["Y", 1.99, -6.06, -5.95], ["Y", -0.02, -8.04, -7.91], ["Y", -9.01, -10.87, -8.87], ["Y", -5.85, -10.01, -9.86], ["Y", -7.85, -11.95, -11.92], ["Y", -1.88, -13.89, -2.07], ["Y", -3.96, -15.89, -4.11], ["Y", 1.97, -9.94, -2.03], ["Y", 0.02, -11.95, -4.01], ["Y", -5.94, -13.98, -5.95], ["Y", 3.96, -7.96, -3.99], ["Y", -1.93, -18.1, 1.96], ["Y", -3.97, -19.84, 0.2], ["Y", -5.03, -4.95, -3.1], ["Y", 1.87, -13.82, 1.9], ["Y", 0.12, -15.94, 0.02], ["Y", 3.14, -13.02, 4.84], ["Y", -6.07, -17.8, -2.09], ["Y", 3.89, -11.83, -0.11], ["Y", -4.92, -14.97, -0.99], ["Y", -2.93, -14.97, 1.17], ["Y", -6.0, -10.14, -2.0], ["Y", -7.99, -11.99, -3.97], ["Y", 2.92, -16.94, -14.91], ["Y", -1.88, -5.99, -1.97], ["Y", -3.88, -8.1, -3.98], ["Y", -9.88, -10.04, -5.79], ["Y", -0.09, -4.24, -3.86], ["Y", -6.96, -7.04, -2.74], ["Y", -6.08, -13.86, 2.08], ["Y", -8.06, -15.93, 0.04], ["Y", -1.95, -9.96, 2.03], ["Y", -3.92, -11.93, -0.02], ["Y", 1.94, -6.01, 2.0], ["Y", 0.02, -7.98, 0.01], ["Y", 5.95, -21.76, -9.93], ["Y", -4.22, -15.88, 4.09], ["Y", 9.85, -17.84, -9.84], ["Y", 0.03, -11.81, 3.99], ["Y", -2.21, -13.99, -17.84], ["Y", -3.98, -15.97, -19.79], ["Y", -1.08, -12.96, -14.89]]}, "run_times": ["relaxations with the learned potential PET-MAD, and not DFT, 4 runs (204 atoms): 41 to 50 s each on 4 vCPUs (AMD EPYC).", "PBEsol relaxation, in VASP, 4 runs (204 atoms): 1,284 to 4,893 s each on 32 vCPUs (AMD EPYC, Intel Xeon).", "r²SCAN single point with optical matrix elements, in VASP, 6 runs (204 atoms): 2,313 to 6,290 s each on 32 vCPUs (AMD EPYC, Intel Xeon).", "PBEsol single point with optical matrix elements, in VASP, 6 runs (204 atoms): 1,279 to 2,836 s each on 32 vCPUs (AMD EPYC, Intel Xeon).", "LDA single point with optical matrix elements, in VASP, 6 runs (204 atoms): 1,243 to 3,757 s each on 32 vCPUs (AMD EPYC, Intel Xeon)."]}